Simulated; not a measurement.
{"formula": "InSbSe", "space_group": "Cm", "property": "point defect", "of": {"defect": "Cl on Se's site", "site": ["Se", "2a", 0.8943, 0, 0.2162]}, "method": {"name": "DD-RSH-CAM supercell at one k-point, with the atoms held where r²SCAN+rVV10 left them after a search in PBEsol, and corrected for its size", "program": "VASP 6.6.1, with our DFT code for the band gap and the permittivities, and pydefect 0.10.1 for the correction", "known_error": "Seventeen donors' levels were 0.19 eV from measured ones on average, but the six deeper than 0.1 eV were 0.4 off and the worst 1.7."}, "notes": ["Charges from +1 to −3 were calculated, in a supercell of 48 atoms whose images lie 10.6 Å apart. There, at one mean-value k-point, away from Γ, VASP relaxed 20 defect structures with PBEsol, and then, with r²SCAN+rVV10, the best at each charge that the defect held. A relaxation stops, often at its first step in the second functional, once it is predicted to gain under 4 meV more in the first or 8 meV in the second, and that gain is counted. One that runs out of steps may have up to 50 meV left. The size correction (after Kumagai and Oba) uses a static permittivity of 8.2 to 11.4 by axis. Of two sites it is on the one that is lowest at a charge of +1, by 0.01 eV in PBEsol. Its other charges were started only there, and on another site its levels may differ.", "VASP then ran DD-RSH-CAM on four of the defect's structures and on the perfect cell, with the atoms held. Those are the states that were stable in r²SCAN or might become so, and the hybrid hasn't tested any other charge. The valence-band top is the perfect cell's highest level, moved by r²SCAN's step from its k-point to the true top, and the gap of 1.8 eV is DD-RSH-CAM's by our DFT code. These values leave out spin–orbit coupling, which narrows the ground state's gap by 0.05 eV. DD-RSH-CAM's share of exact exchange falls from 100% at short range to 13% at long range, which is the inverse of the crystal's electronic permittivity, and is half way between at 0.4 Å.", "Only the nearest neighbours are listed, so longer bonds may be left out.", "The remaining notes are on the crystal's structure and ground state.", "The gap in r²SCAN+rVV10 is typically 20 to 30% too narrow, by our tests."], "structure": {"cell": {"a": 15.952, "b": 4.063, "c": 6.801, "beta": 114.14}, "sites": [["In", "2a", 0, 0, 0], ["In", "2a", 0.4903, 0, 0.4518], ["Sb", "2a", 0.1882, 0, 0.2714], ["Sb", "2a", 0.6816, 0, 0.5589], ["Se", "2a", 0.4206, 0, 0.7426], ["Se", "2a", 0.8943, 0, 0.2162]], "relaxed_in": "r²SCAN+rVV10", "starting_structure": "a calculated one from the Alexandria database"}, "values": {"host_band_gap_eV": 1.77, "stable_charges": [1, -1], "transition_levels": [{"charges": "+1/-1", "above_valence_band_eV": 1.52, "below_conduction_band_eV": 0.25}]}, "ground_state": {"method": "r²SCAN+rVV10", "program": "our DFT code", "energy_above_hull_meV_per_atom": 29, "magnetic_order": "none"}, "notes_on_the_results": {"notes": ["As the Fermi level rises through the gap, the defect's charge goes from +1 to −1. (+1/−1) lies 1.52 eV above the valence-band top and 0.25 eV below the conduction-band bottom. It takes more than one electron at once (negative U), and there the charge 0 lies 0.20 eV higher.", "Counting from the valence-band top, the study from r²SCAN+rVV10's energies, in HSE06's gap of 1.5 eV, has (+1/−1) at 1.25 eV. That puts (+1/−1) 0.26 eV below HSE06's conduction-band bottom.", "At a charge of +1, it has 3 In at 2.70 Å, where Se had 3 In at 2.65 Å, and lies 0.4 Å off the site. At a charge of −1, it has 2 In at 2.57 to 3.00 Å, where Se had 3 In at 2.65 Å (of which 1 In is now 3.65 Å away), and lies 1.2 Å off the site."]}, "run_times": {"this_property": ["Our DFT code, r²SCAN DFPT permittivity and Born charges with their ground state (6 atoms, 80 k-points, 675-point k-mesh for the density and further k-points of its own for the field's response): 1.9 min on 16 vCPUs (AMD EPYC).", "Our DFT code, RPA@r²SCAN dielectric matrix at one q-point with its ground state (6 atoms, 4 k-points, 839 empty bands, 150 eV screening cutoff): 17 s on 16 vCPUs (AMD EPYC).", "Our DFT code, DD-RSH-CAM single point (6 atoms, 80 k-points): 2.1 min on 16 vCPUs (AMD EPYC).", "Our DFT code, DD-RSH-CAM's screened stand-in single point with band energies (6 atoms, 80 k-points, bands at 6 k-points): 4.1 min on 16 vCPUs (AMD EPYC).", "Our DFT code, r²SCAN single point, 2 runs (6 atoms): 10 s (48 k-points) and 21 s (192 k-points) on 4 vCPUs (AMD EPYC).", "Our DFT code, r²SCAN single point with band energies, 3 runs (6 atoms, 48 k-points): from 8 s (bands at 17 k-points) to 13 s (bands at 91 k-points) on 4 vCPUs (AMD EPYC), summing to 30 s.", "Our DFT code, HSE06 single point with band energies (6 atoms, 80 k-points, bands at 6 k-points): 2.9 min on 16 vCPUs (AMD EPYC).", "Our DFT code, r²SCAN single point with band energies (6 atoms, 135 k-points, bands at 4 k-points): 12 s on 4 vCPUs (AMD EPYC).", "Our DFT code, r²SCAN DFPT Γ-point phonons, permittivity and Born charges with their ground state (6 atoms, 80 k-points, 280-point k-mesh for the density and further k-points of its own for the field's response): 49 s on 16 vCPUs (AMD EPYC).", "pydefect, finite-size charge corrections, 24 runs: 2 to 3 s each on 4 vCPUs, summing to 49 s.", "Its runs, timed or not, include those on the perfect crystal, and the semilocal search for the defect's structures."]}}